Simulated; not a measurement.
{"formula": "NiRuTeO6", "space_group": "P-31c", "property": "magnetic ground state among collinear orders", "method": {"name": "r²SCAN+U (U = 2.4 eV on Ni)", "program": "dft", "known_error": "On oxides and halides with a U in our tests, it told rightly whether a magnet has a net moment or is an antiferromagnet in 158 of 184, missed measured ordered moments by 0.3 μB on average, and gave an order to 10 of 11 that really have none. Its competing phases and elements may have used any of our builds. Put on one zero, their energies agreed within 0.13 meV per atom in nine of ten, but about one magnetic run in fifty ended in another state."}, "notes": ["The moments are spins alone, and a site's is that within a sphere whose radius is about 0.4 of its atom's shortest bond. That holds only a third to three quarters of a 4d or 5d ion's spin.", "The values with spin–orbit coupling rest on a further run, with no atom moved and the spins started along c. All the others leave it out.", "The polarisation is averaged over about 0.1 eV.", "The magnetic orders were compared without spin–orbit coupling, which is strong on Ru, and can change which is lowest."], "caution": "Some of these results are doubtful; see the notes after them.", "structure": {"cell": {"a": 5.115, "c": 8.743}, "sites": [["Ni", "2b", 0, 0, 0], ["Ru", "2c", "1/3", "2/3", 0.25], ["Te", "2d", "2/3", "1/3", 0.25], ["O", "12i", 0.0032, 0.3498, 0.6309]], "relaxed_in": "r²SCAN+U (U = 2.4 eV on Ni)", "starting_structure": "a calculated one from the Alexandria database"}, "values": {"magnetic_order": "ferrimagnetic", "kind_of_order_is_decided_in_this_method": true, "net_moment_μB_per_formula_unit": 0.0, "site_moments_μB": {"Ni": 1.73, "Ru": -1.12, "O": -0.05}, "spin_polarisation_at_fermi_level_percent": 100, "whole_band_gap_of_the_insulating_spin_eV": 2.33, "with_spin_orbit": {"sizes_of_spin_moments_μB": {"Ni": 1.72, "Ru": 1.11}}, "without_it_on_the_same_k_points": {"sizes_of_spin_moments_μB": {"Ni": 1.73, "Ru": 1.12}}, "list_of_orders": [{"order": "the ground state's order (spins opposed in all of the Ni–Ru pairs at 3.68 Å, none of the Ni–Ni pairs at 4.37 Å and none of the Ru–Ru pairs at 5.28 Å)", "energy_meV_per_magnetic_atom": -31}, {"order": "spins opposed in half of the Ni–Ru pairs at 3.68 Å, all of the Ni–Ni pairs at 4.37 Å and all of the Ru–Ru pairs at 5.28 Å", "energy_meV_per_magnetic_atom": -18.6}, {"order": "spins opposed in half of the Ni–Ru pairs at 3.68 Å, all of the Ni–Ni pairs at 4.37 Å and none of the Ru–Ru pairs at 5.28 Å", "energy_meV_per_magnetic_atom": -17.2}, {"order": "parallel spins", "energy_meV_per_magnetic_atom": 0}]}, "ground_state": {"method": "r²SCAN+U", "program": "dft", "energy_above_hull_meV_per_atom": 73}, "notes_on_the_results": {"notes": ["By their coarse meshes of k-points, the list's energies can be several meV off.", "Spins are opposed in all of the Ni–Ru pairs at 3.67 Å and in none of the Ni–Ni pairs at 4.37 Å.", "This is the lowest state found from ten collinear starts. The list's distances and energies, per Ni or Ru atom, are from rougher runs with fewer k-points, on the structure relaxed from parallel spins. With the two compared states relaxed and with the full k-points, this state lies 32 meV per Ni or Ru atom below parallel spins. The list leaves out further states, from −16.4 up.", "The Ru ions lie on a symmetry axis and, by a rough count from the net moment, may have their d level partly filled, and no run started from a Jahn–Teller distortion that alternates from ion to ion. So r²SCAN+U could have missed a gap that needs such a distortion, or an order of the orbitals or charges.", "The electrons with a U may settle in several states, and this is the lowest that a search found in this cell.", "It is a half-metal, with its gap in the spin of the negative moments.", "The crystal comes out as a metal with its U, which suits insulators: a U favours moments, and an order of charges or orbitals that would open a gap can be missed."]}}